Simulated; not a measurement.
{"formula": "Sc4RuZnGa2", "space_group": "R-3m", "property": "plasma frequency and Fermi velocity", "method": {"name": "r²SCAN", "program": "The DFT code and BoltzTraP2 26.3.1", "known_error": "In our tests on 28 metals, its plasma frequencies missed the measured ones by 13% in the median and were mostly too high, most of all in the magnets Fe and FeSn, at 1.7 and 2.6 times the measured."}, "notes": ["BoltzTraP2 interpolated the bands from 396 irreducible k-points. The sums over the Fermi surface are at 300 K, without spin–orbit coupling. The plasma frequency is Drude's, unscreened. All electrons are taken to have one mean free path λ, which isn't calculated. Correlations that make electrons heavier are left out."], "values": {"plasma_frequency_eV": 2.94, "rms_fermi_velocity_1e5_m_per_s": 3.65, "resistivity_times_mean_free_path_1e-16_ohm_m2": 22.3, "lowest_plasma_frequency_eV": 2.85, "highest_plasma_frequency_eV": 2.98, "resistivity_times_mean_free_path_along_best_axis_1e-16_ohm_m2": 21.7, "resistivity_times_mean_free_path_along_worst_axis_1e-16_ohm_m2": 23.8}, "structure": {"cell": {"a": 4.662, "c": 22.783}, "sites": [["Sc", "6c", 0, 0, 0.1222], ["Sc", "6c", 0, 0, 0.373], ["Ru", "3a", 0, 0, 0], ["Zn", "3b", 0, 0, 0.5], ["Ga", "6c", 0, 0, 0.2494]], "relaxed_in": "r²SCAN", "starting_structure": "a calculated one from the Alexandria database"}, "ground_state": {"method": "r²SCAN", "program": "dft", "energy_above_hull_meV_per_atom": 7, "magnetic_order": "none"}, "notes_on_the_results": {"notes": ["The plasma frequency is 2.98 eV in the ab plane and 2.85 along c, with a root mean square of 2.94. On their own k-mesh, these sums have 0.44 states per eV and atom at the Fermi level.", "The resistivity times λ is 21.7 × 10⁻¹⁶ Ω m² in the ab plane and 23.8 along c, with a harmonic mean of 22.3."]}, "run_times": {"this_property": ["r²SCAN single point with band energies, 2 runs (8 atoms, 338 k-points): 15 s (bands at 58 k-points) and 21 s (bands at 144 k-points) on 4 vCPUs (AMD EPYC).", "r²SCAN single point with band energies, 3 runs (8 atoms, 338 k-points): from 11 s to 14 s (both of those: bands at 320 k-points) on 16 vCPUs (AMD EPYC), summing to 37 s.", "BoltzTraP2, band interpolation and Boltzmann transport, 3 runs (8 atoms, 4 bands): from 4 s (58 irreducible k-points) to 5 s (144 irreducible k-points) on 4 vCPUs (AMD EPYC), summing to 13 s.", "Together these used 13 vCPU-minutes."]}}